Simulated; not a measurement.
{"material": "amorphous Ca₀.₆Si₀.₄O₁.₄ on Si", "family": "amorphous insulators on silicon, germanium and other cubic channels", "design": {"channel": "Si", "host": "Ca", "guest": "Si", "share": 0.4, "nitrogen": 0}, "what": "one periodic stack of amorphous Ca₀.₆Si₀.₄O₁.₄ and Si(001), with two interfaces", "formula": "Ca31O89Si109", "method": "A stack is periodic, with two abrupt interfaces on Si(001), and has no native oxide, interlayer, hydrogen or fixed charge. The insulator has just enough extra anions to take the electrons of the faces' cut bonds. The insulator was melted and quenched between the faces by the learned potential PET-MAD, with every mass set to 25 u, under restraints that keep the channel whole, its back bonds free of anions, the anions apart and the film unpolarised. Then r²SCAN relaxed it for up to about eight steps at one k-point, with the channel's inner planes held, and lined up the two sides by the potentials at their atoms. The insulator's edges are medians over 6 cells of the glass alone, which PET-MAD quenched and r²SCAN relaxed. They are from PBE0 with 1/ε∞ of exact exchange, in one snapshot of PET-MAD's zero-point and 300 K vibrations. The channel's edges are HSE06's at r²SCAN's lattice, with the valence edge raised as spin–orbit coupling raises r²SCAN's. The code is our DFT code, but for the channel's lattice and spin–orbit shift and the glass's ε∞, which are VASP's.", "check_against_measurements": {"summary": "This method failed its check, against internal photoemission from one group on 12 channels and photoemission from seven groups on silicon. Between channels, a change in the insulator's conduction edge over the channel's valence edge was 0.68 eV off (root mean square), where 0.5 was allowed and predicting no change gives 0.70. A change of insulator was 0.69 eV off for electrons, against 0.64, and 0.87 for holes, against 0.92. Without silica, both were about twice as far off as predicting no change. Against internal photoemission, the conduction edges of insulators other than silica lay 0.5 eV too low on silicon, on average, and 0.5 eV too high on germanium. Barriers for holes were 0.7 eV too high on average, and Al₂O₃'s and HfO₂'s on silicon 0.9 to 2.3 eV too high. Nine of the alloy channels weren't compared, SiGe among them. The channel's gap, which the barrier for electrons subtracts, is unchecked, as are the density, the permittivity and the bonds.", "properties": {}}, "caveats": ["The potential feels no long-range field, and it sets where the ions near the interface end up, and so the interface's dipole. Melting eight pairs again in r²SCAN moved their mean barriers by up to 0.7 eV, and the standard errors leave that out.", "A stack has a gap if r²SCAN gives it over 0.3 eV at its one k-point. The others are averaged in, and the mean is unsound if they are the majority.", "By our own rule, a cell is partly crystallised if its cations' strongest Bragg peak is over half a perfect crystal's. Glassy ones have 0.15 to 0.4 of it, and some lie between.", "The hybrid's gaps of these glasses can miss those of real films by about 2 eV either way. Silica's is 9.9 eV against a measured 8.9 (Afanas'ev and Stesmans, 2000)."], "this_stack": {"electron_barrier_ev": 1.336, "hole_barrier_ev": 4.323, "r2scan_gap_at_one_k_point_ev": 0.948}, "mean_of_all_stacks": {"electron_barrier_ev": 1.886, "hole_barrier_ev": 3.772, "percent_with_a_gap": 100.0}, "partly_crystallised": false, "strongest_bragg_peak_of_the_cations": 0.152, "mean_atom_of_the_channel_faces": {"bonds_to_insulator_anions": 2.188, "bonds_to_insulator_cations": 0.0, "bonds_along_the_face": 0.0, "share_with_under_four_bonds": 0.0}, "largest_force_left_ev_angstrom": 0.334, "quench_ps": 14.1, "structure_from_learned_potential": {"lattice_angstrom": [[10.88, 0.0, 0.0], [0.0, 10.88, 0.0], [0.0, 0.0, 32.835]], "sites_fractional": [["Si", 0.0283, 0.0597, 0.4221], ["Si", 0.2762, 0.2464, 0.4224], ["Si", 0.9833, 0.4679, 0.4125], ["Si", 0.2286, 0.7469, 0.41], ["Si", 0.5494, 0.0194, 0.4159], ["Si", 0.7609, 0.2672, 0.416], ["Si", 0.4484, 0.4872, 0.4205], ["Si", 0.774, 0.7392, 0.4238], ["Si", 0.1375, 0.3642, 0.3741], ["Si", 0.3881, 0.1225, 0.3757], ["Si", 0.1162, 0.8945, 0.3755], ["Si", 0.3713, 0.6313, 0.3722], ["Si", 0.6103, 0.3807, 0.3789], ["Si", 0.8793, 0.1335, 0.3746], ["Si", 0.644, 0.8657, 0.3765], ["Si", 0.8823, 0.6243, 0.3749], ["Si", 0.0037, 0.2525, 0.3314], ["Si", 0.2534, 0.0046, 0.3332], ["Si", 0.0, 0.7566, 0.3332], ["Si", 0.2493, 0.499, 0.3318], ["Si", 0.5013, 0.2529, 0.3327], ["Si", 0.7566, 0.9994, 0.3334], ["Si", 0.5058, 0.7537, 0.333], ["Si", 0.7453, 0.5024, 0.3346], ["Si", 0.125, 0.125, 0.2899], ["Si", 0.375, 0.375, 0.2899], ["Si", 0.125, 0.625, 0.2899], ["Si", 0.375, 0.875, 0.2899], ["Si", 0.625, 0.125, 0.2899], ["Si", 0.875, 0.375, 0.2899], ["Si", 0.625, 0.625, 0.2899], ["Si", 0.875, 0.875, 0.2899], ["Si", 0.0, 0.0, 0.2485], ["Si", 0.25, 0.25, 0.2485], ["Si", 0.0, 0.5, 0.2485], ["Si", 0.25, 0.75, 0.2485], ["Si", 0.5, 0.0, 0.2485], ["Si", 0.75, 0.25, 0.2485], ["Si", 0.5, 0.5, 0.2485], ["Si", 0.75, 0.75, 0.2485], ["Si", 0.125, 0.375, 0.2071], ["Si", 0.375, 0.125, 0.2071], ["Si", 0.125, 0.875, 0.2071], ["Si", 0.375, 0.625, 0.2071], ["Si", 0.625, 0.375, 0.2071], ["Si", 0.875, 0.125, 0.2071], ["Si", 0.625, 0.875, 0.2071], ["Si", 0.875, 0.625, 0.2071], ["Si", 0.0, 0.25, 0.1657], ["Si", 0.25, 0.0, 0.1657], ["Si", 0.0, 0.75, 0.1657], ["Si", 0.25, 0.5, 0.1657], ["Si", 0.5, 0.25, 0.1657], ["Si", 0.75, 0.0, 0.1657], ["Si", 0.5, 0.75, 0.1657], ["Si", 0.75, 0.5, 0.1657], ["Si", 0.125, 0.125, 0.1243], ["Si", 0.375, 0.375, 0.1243], ["Si", 0.125, 0.625, 0.1243], ["Si", 0.375, 0.875, 0.1243], ["Si", 0.625, 0.125, 0.1243], ["Si", 0.875, 0.375, 0.1243], ["Si", 0.625, 0.625, 0.1243], ["Si", 0.875, 0.875, 0.1243], ["Si", 0.9906, 0.002, 0.0825], ["Si", 0.248, 0.2545, 0.0831], ["Si", 0.0004, 0.4992, 0.0827], ["Si", 0.257, 0.7455, 0.0832], ["Si", 0.4998, 0.9982, 0.0834], ["Si", 0.7521, 0.2442, 0.083], ["Si", 0.5014, 0.5006, 0.0807], ["Si", 0.7479, 0.7508, 0.0808], ["Si", 0.1179, 0.3694, 0.0402], ["Si", 0.3725, 0.1233, 0.0442], ["Si", 0.1219, 0.8696, 0.0472], ["Si", 0.3782, 0.6256, 0.037], ["Si", 0.628, 0.3662, 0.042], ["Si", 0.8651, 0.1211, 0.0367], ["Si", 0.6196, 0.8775, 0.0394], ["Si", 0.8725, 0.6201, 0.0405], ["Si", 0.9975, 0.2386, 0.9947], ["Si", 0.2088, 0.0286, 0.0102], ["Si", 0.0274, 0.7252, 0.0052], ["Si", 0.2276, 0.5115, 0.0011], ["Si", 0.5128, 0.2255, 0.0027], ["Si", 0.7168, 0.0162, 0.994], ["Si", 0.4972, 0.762, 0.9942], ["Si", 0.7833, 0.4572, 0.0028], ["Ca", 0.1946, 0.5168, 0.4782], ["O", 0.3507, 0.2099, 0.4655], ["O", 0.4827, 0.2924, 0.7311], ["O", 0.7786, 0.8709, 0.5489], ["O", 0.1306, 0.5366, 0.5916], ["O", 0.7272, 0.4864, 0.9571], ["O", 0.5751, 0.2294, 0.8747], ["O", 0.1291, 0.6219, 0.9912], ["Ca", 0.4953, 0.102, 0.7701], ["O", 0.1672, 0.815, 0.7663], ["Si", 0.2412, 0.9477, 0.7593], ["Si", 0.0548, 0.5749, 0.8616], ["O", 0.6084, 0.5818, 0.74], ["Si", 0.3949, 0.3967, 0.9348], ["O", 0.149, 0.4328, 0.6731], ["Ca", 0.3081, 0.0116, 0.4729], ["Si", 0.4424, 0.2851, 0.6842], ["O", 0.5283, 0.1781, 0.6612], ["O", 0.7634, 0.2949, 0.4663], ["O", 0.2293, 0.3173, 0.6065], ["O", 0.9249, 0.9757, 0.781], ["O", 0.2135, 0.7855, 0.9201], ["Si", 0.7607, 0.5704, 0.7403], ["Si", 0.6601, 0.1107, 0.6745], ["O", 0.3721, 0.3431, 0.8892], ["Ca", 0.9933, 0.4222, 0.7931], ["O", 0.5353, 0.4493, 0.834], ["Si", 0.7525, 0.8651, 0.6592], ["O", 0.4965, 0.504, 0.9316], ["O", 0.233, 0.9141, 0.5267], ["Ca", 0.9539, 0.0779, 0.8924], ["O", 0.9936, 0.8665, 0.8885], ["Ca", 0.5182, 0.5646, 0.5348], ["O", 0.7413, 0.9597, 0.9487], ["O", 0.8097, 0.5407, 0.6943], ["O", 0.6876, 0.6585, 0.4547], ["Si", 0.0158, 0.0921, 0.786], ["O", 0.9713, 0.0455, 0.4687], ["O", 0.3387, 0.645, 0.762], ["O", 0.4684, 0.5359, 0.4678], ["Ca", 0.8729, 0.2713, 0.6181], ["O", 0.3409, 0.9796, 0.8949], ["O", 0.7473, 0.6227, 0.5535], ["O", 0.0243, 0.626, 0.9088], ["O", 0.5154, 0.9634, 0.4617], ["O", 0.113, 0.6611, 0.5214], ["O", 0.8518, 0.2849, 0.5473], ["O", 0.9917, 0.7928, 0.9617], ["Ca", 0.9157, 0.378, 0.9127], ["O", 0.9927, 0.4626, 0.4634], ["Ca", 0.6072, 0.9717, 0.5744], ["Ca", 0.5512, 0.2491, 0.4761], ["O", 0.6018, 0.6909, 0.9662], ["O", 0.5311, 0.8431, 0.8662], ["O", 0.6576, 0.1245, 0.5263], ["Ca", 0.55, 0.0141, 0.9135], ["O", 0.6683, 0.799, 0.6931], ["O", 0.6084, 0.3631, 0.5357], ["Ca", 0.016, 0.5833, 0.6895], ["O", 0.8765, 0.9128, 0.6804], ["Si", 0.1772, 0.2996, 0.654], ["Ca", 0.3216, 0.858, 0.6527], ["Si", 0.0628, 0.7695, 0.9176], ["O", 0.9254, 0.5901, 0.8364], ["O", 0.1505, 0.3712, 0.5299], ["Si", 0.3229, 0.8386, 0.5564], ["Ca", 0.265, 0.1287, 0.8485], ["Ca", 0.7543, 0.2633, 0.7454], ["O", 0.1099, 0.136, 0.0078], ["O", 0.4224, 0.8518, 0.96], ["O", 0.7943, 0.4544, 0.7709], ["O", 0.0562, 0.2134, 0.6524], ["O", 0.8633, 0.8231, 0.4519], ["Ca", 0.9769, 0.085, 0.698], ["Ca", 0.7923, 0.5032, 0.4903], ["Si", 0.214, 0.4221, 0.57], ["Ca", 0.771, 0.9895, 0.4826], ["O", 0.6931, 0.6179, 0.8951], ["O", 0.2986, 0.2389, 0.6774], ["Ca", 0.7621, 0.8947, 0.7482], ["O", 0.6707, 0.1939, 0.8015], ["O", 0.9969, 0.2133, 0.9446], ["Si", 0.4759, 0.3251, 0.8515], ["Ca", 0.9743, 0.7708, 0.8044], ["O", 0.7582, 0.8051, 0.8372], ["Ca", 0.7177, 0.5898, 0.8277], ["O", 0.4458, 0.2843, 0.9626], ["O", 0.5852, 0.9042, 0.7885], ["O", 0.1545, 0.6709, 0.844], ["O", 0.3123, 0.9773, 0.802], ["O", 0.4003, 0.9217, 0.5898], ["Si", 0.3011, 0.9001, 0.9339], ["Ca", 0.623, 0.6074, 0.6634], ["Si", 0.6257, 0.5748, 0.9352], ["O", 0.6831, 0.0234, 0.8578], ["Si", 0.2023, 0.6777, 0.7441], ["O", 0.1313, 0.6587, 0.4335], ["O", 0.1336, 0.0542, 0.7533], ["O", 0.7855, 0.1945, 0.6755], ["O", 0.2964, 0.8218, 0.4468], ["Ca", 0.3049, 0.5635, 0.6467], ["O", 0.6527, 0.1233, 0.43], ["O", 0.0662, 0.1138, 0.8319], ["O", 0.0687, 0.4272, 0.863], ["O", 0.675, 0.2292, 0.5971], ["O", 0.3243, 0.4006, 0.4276], ["O", 0.4232, 0.7493, 0.5331], ["Si", 0.813, 0.7439, 0.5723], ["Ca", 0.4544, 0.4636, 0.7695], ["Si", 0.6966, 0.1754, 0.8487], ["O", 0.7567, 0.7665, 0.6207], ["O", 0.3385, 0.9362, 0.7224], ["O", 0.2221, 0.7554, 0.5885], ["O", 0.3567, 0.4703, 0.5675], ["O", 0.9583, 0.214, 0.7634], ["O", 0.8939, 0.3673, 0.9877], ["O", 0.603, 0.1175, 0.9824], ["Ca", 0.9893, 0.2646, 0.4931], ["O", 0.1947, 0.6975, 0.6945], ["Ca", 0.3255, 0.7969, 0.8412], ["O", 0.8687, 0.3744, 0.4054], ["Si", 0.6354, 0.8885, 0.8347], ["Si", 0.7052, 0.2511, 0.5488], ["Ca", 0.4886, 0.7538, 0.4614], ["Si", 0.1036, 0.6731, 0.5693], ["Ca", 0.4893, 0.769, 0.7299], ["O", 0.4016, 0.249, 0.8172], ["O", 0.6751, 0.9911, 0.6427], ["O", 0.275, 0.4542, 0.957], ["Ca", 0.0635, 0.8152, 0.4787], ["O", 0.0902, 0.5846, 0.7561], ["O", 0.8194, 0.6924, 0.7611], ["O", 0.8188, 0.225, 0.871], ["O", 0.6481, 0.0678, 0.7215], ["Ca", 0.7939, 0.7956, 0.9069], ["O", 0.4636, 0.4109, 0.6576], ["O", 0.2232, 0.9887, 0.9626], ["O", 0.4424, 0.7015, 0.6642], ["O", 0.1478, 0.1506, 0.4361], ["Ca", 0.4777, 0.3087, 0.5956], ["O", 0.9649, 0.722, 0.5823]]}, "structure_after_r2scan": {"lattice_angstrom": [[10.88, 0.0, 0.0], [0.0, 10.88, 0.0], [0.0, 0.0, 32.835]], "sites_fractional": [["Si", 0.0365, 0.0499, 0.4184], ["Si", 0.2762, 0.2491, 0.4189], ["Si", 0.9828, 0.4607, 0.41], ["Si", 0.2351, 0.7474, 0.4082], ["Si", 0.5438, 0.0179, 0.4128], ["Si", 0.7649, 0.2464, 0.414], ["Si", 0.4509, 0.4919, 0.4196], ["Si", 0.7643, 0.7378, 0.4205], ["Si", 0.1367, 0.3603, 0.3728], ["Si", 0.3882, 0.1234, 0.3736], ["Si", 0.121, 0.8908, 0.3731], ["Si", 0.3718, 0.6282, 0.3701], ["Si", 0.6132, 0.3778, 0.3807], ["Si", 0.8853, 0.1261, 0.3721], ["Si", 0.6365, 0.8607, 0.375], ["Si", 0.8848, 0.6232, 0.3746], ["Si", 0.004, 0.2513, 0.3299], ["Si", 0.2549, 0.005, 0.3318], ["Si", 0.0002, 0.7552, 0.3323], ["Si", 0.2475, 0.4973, 0.3309], ["Si", 0.5033, 0.2545, 0.3324], ["Si", 0.7541, 0.9966, 0.3328], ["Si", 0.5025, 0.7513, 0.3313], ["Si", 0.7456, 0.5009, 0.3348], ["Si", 0.125, 0.125, 0.2899], ["Si", 0.375, 0.375, 0.2899], ["Si", 0.125, 0.625, 0.2899], ["Si", 0.375, 0.875, 0.2899], ["Si", 0.625, 0.125, 0.2899], ["Si", 0.875, 0.375, 0.2899], ["Si", 0.625, 0.625, 0.2899], ["Si", 0.875, 0.875, 0.2899], ["Si", 0.0, 0.0, 0.2485], ["Si", 0.25, 0.25, 0.2485], ["Si", 0.0, 0.5, 0.2485], ["Si", 0.25, 0.75, 0.2485], ["Si", 0.5, 0.0, 0.2485], ["Si", 0.75, 0.25, 0.2485], ["Si", 0.5, 0.5, 0.2485], ["Si", 0.75, 0.75, 0.2485], ["Si", 0.125, 0.375, 0.2071], ["Si", 0.375, 0.125, 0.2071], ["Si", 0.125, 0.875, 0.2071], ["Si", 0.375, 0.625, 0.2071], ["Si", 0.625, 0.375, 0.2071], ["Si", 0.875, 0.125, 0.2071], ["Si", 0.625, 0.875, 0.2071], ["Si", 0.875, 0.625, 0.2071], ["Si", 0.0, 0.25, 0.1657], ["Si", 0.25, 0.0, 0.1657], ["Si", 0.0, 0.75, 0.1657], ["Si", 0.25, 0.5, 0.1657], ["Si", 0.5, 0.25, 0.1657], ["Si", 0.75, 0.0, 0.1657], ["Si", 0.5, 0.75, 0.1657], ["Si", 0.75, 0.5, 0.1657], ["Si", 0.125, 0.125, 0.1243], ["Si", 0.375, 0.375, 0.1243], ["Si", 0.125, 0.625, 0.1243], ["Si", 0.375, 0.875, 0.1243], ["Si", 0.625, 0.125, 0.1243], ["Si", 0.875, 0.375, 0.1243], ["Si", 0.625, 0.625, 0.1243], ["Si", 0.875, 0.875, 0.1243], ["Si", 0.9915, 0.0015, 0.082], ["Si", 0.2477, 0.2549, 0.0826], ["Si", 0.0007, 0.4993, 0.0823], ["Si", 0.2568, 0.746, 0.0826], ["Si", 0.5001, 0.9988, 0.0829], ["Si", 0.7524, 0.2437, 0.0829], ["Si", 0.5018, 0.5007, 0.0806], ["Si", 0.748, 0.7508, 0.0807], ["Si", 0.1181, 0.3709, 0.0392], ["Si", 0.3732, 0.1245, 0.0432], ["Si", 0.1226, 0.8697, 0.0456], ["Si", 0.3794, 0.6256, 0.0359], ["Si", 0.629, 0.3669, 0.0417], ["Si", 0.8669, 0.1232, 0.0362], ["Si", 0.6218, 0.8788, 0.0384], ["Si", 0.8724, 0.6209, 0.0397], ["Si", 0.9975, 0.2414, 0.9939], ["Si", 0.2092, 0.0308, 0.0091], ["Si", 0.0278, 0.7241, 0.0039], ["Si", 0.2277, 0.5131, 0.0002], ["Si", 0.5154, 0.2265, 0.0022], ["Si", 0.7197, 0.019, 0.9935], ["Si", 0.5, 0.7623, 0.9937], ["Si", 0.7837, 0.4577, 0.002], ["Ca", 0.2033, 0.5193, 0.4756], ["O", 0.3455, 0.2114, 0.4633], ["O", 0.4853, 0.2997, 0.7307], ["O", 0.786, 0.8708, 0.5443], ["O", 0.1435, 0.5439, 0.5886], ["O", 0.7249, 0.4879, 0.9565], ["O", 0.5761, 0.2211, 0.8732], ["O", 0.1287, 0.6219, 0.9879], ["Ca", 0.4973, 0.1039, 0.7698], ["O", 0.1719, 0.8138, 0.7659], ["Si", 0.2445, 0.9475, 0.7604], ["Si", 0.0624, 0.5756, 0.8599], ["O", 0.62, 0.5978, 0.7487], ["Si", 0.3968, 0.3988, 0.9345], ["O", 0.1416, 0.4425, 0.6706], ["Ca", 0.2932, 0.0132, 0.4697], ["Si", 0.4407, 0.2946, 0.6843], ["O", 0.5292, 0.1914, 0.6594], ["O", 0.7961, 0.2398, 0.4643], ["O", 0.2366, 0.3276, 0.6063], ["O", 0.928, 0.9752, 0.7817], ["O", 0.2124, 0.7893, 0.9187], ["Si", 0.7679, 0.5785, 0.7385], ["Si", 0.6609, 0.1234, 0.6732], ["O", 0.3759, 0.3423, 0.8889], ["Ca", 0.0031, 0.4219, 0.7923], ["O", 0.5416, 0.4427, 0.8333], ["Si", 0.756, 0.8876, 0.6582], ["O", 0.4948, 0.5093, 0.9293], ["O", 0.2518, 0.9272, 0.5277], ["Ca", 0.9447, 0.0773, 0.8946], ["O", 0.9911, 0.8625, 0.8863], ["Ca", 0.5365, 0.5674, 0.5318], ["O", 0.7485, 0.9682, 0.947], ["O", 0.7965, 0.547, 0.6904], ["O", 0.6853, 0.6503, 0.4517], ["Si", 0.0178, 0.0919, 0.7863], ["O", 0.9948, 0.0193, 0.466], ["O", 0.3469, 0.6444, 0.7574], ["O", 0.457, 0.5514, 0.466], ["Ca", 0.873, 0.2944, 0.617], ["O", 0.3457, 0.9757, 0.894], ["O", 0.73, 0.633, 0.5644], ["O", 0.0283, 0.6243, 0.9069], ["O", 0.5091, 0.9826, 0.4609], ["O", 0.1215, 0.668, 0.5187], ["O", 0.8612, 0.2692, 0.5467], ["O", 0.9888, 0.7907, 0.9598], ["Ca", 0.9233, 0.3822, 0.9124], ["O", 0.0009, 0.4571, 0.4606], ["Ca", 0.6032, 0.9537, 0.5705], ["Ca", 0.5464, 0.2195, 0.476], ["O", 0.6042, 0.6974, 0.9633], ["O", 0.5418, 0.8505, 0.8655], ["O", 0.6433, 0.1389, 0.5354], ["Ca", 0.5552, 0.02, 0.9132], ["O", 0.6716, 0.8132, 0.6901], ["O", 0.6411, 0.3756, 0.5173], ["Ca", 0.0101, 0.5932, 0.6926], ["O", 0.8769, 0.9366, 0.6805], ["Si", 0.1769, 0.3095, 0.6528], ["Ca", 0.3224, 0.8627, 0.6546], ["Si", 0.0618, 0.7687, 0.9164], ["O", 0.9322, 0.5879, 0.8343], ["O", 0.1608, 0.3748, 0.5285], ["Si", 0.3331, 0.847, 0.558], ["Ca", 0.2637, 0.1303, 0.8506], ["Ca", 0.7562, 0.2684, 0.7449], ["O", 0.111, 0.1374, 0.0045], ["O", 0.4234, 0.8502, 0.9591], ["O", 0.8096, 0.4599, 0.7667], ["O", 0.0583, 0.2215, 0.6498], ["O", 0.8441, 0.8333, 0.4477], ["Ca", 0.9837, 0.1023, 0.6979], ["Ca", 0.7801, 0.4691, 0.471], ["Si", 0.2252, 0.4279, 0.568], ["Ca", 0.7882, 0.0093, 0.4808], ["O", 0.6934, 0.6177, 0.8938], ["O", 0.2961, 0.2486, 0.6778], ["Ca", 0.7703, 0.8983, 0.7467], ["O", 0.6736, 0.1953, 0.8004], ["O", 0.9958, 0.2154, 0.9432], ["Si", 0.478, 0.321, 0.8514], ["Ca", 0.9777, 0.7757, 0.8062], ["O", 0.7629, 0.7997, 0.8342], ["Ca", 0.7215, 0.5847, 0.8274], ["O", 0.4518, 0.2873, 0.9614], ["O", 0.5946, 0.9121, 0.7875], ["O", 0.1596, 0.6743, 0.8424], ["O", 0.3132, 0.9771, 0.8033], ["O", 0.4047, 0.9248, 0.5937], ["Si", 0.303, 0.9007, 0.9339], ["Ca", 0.6351, 0.6292, 0.6525], ["Si", 0.6256, 0.5764, 0.9343], ["O", 0.7006, 0.0237, 0.8566], ["Si", 0.2082, 0.6784, 0.7432], ["O", 0.1353, 0.6612, 0.4315], ["O", 0.1366, 0.0538, 0.7538], ["O", 0.7842, 0.2094, 0.6733], ["O", 0.3087, 0.8236, 0.4432], ["Ca", 0.3037, 0.5707, 0.6481], ["O", 0.6553, 0.117, 0.4239], ["O", 0.0665, 0.1157, 0.8321], ["O", 0.0805, 0.4287, 0.8602], ["O", 0.6755, 0.3085, 0.5936], ["O", 0.3301, 0.4005, 0.4246], ["O", 0.4423, 0.765, 0.5354], ["Si", 0.8168, 0.7513, 0.5721], ["Ca", 0.4613, 0.4701, 0.7701], ["Si", 0.7022, 0.1763, 0.8476], ["O", 0.7703, 0.7938, 0.6198], ["O", 0.3435, 0.9387, 0.7237], ["O", 0.2264, 0.7622, 0.5866], ["O", 0.3697, 0.4694, 0.5643], ["O", 0.9605, 0.2122, 0.7622], ["O", 0.8952, 0.3715, 0.985], ["O", 0.6052, 0.1194, 0.9807], ["Ca", 0.0045, 0.262, 0.4932], ["O", 0.1941, 0.7035, 0.6937], ["Ca", 0.3311, 0.805, 0.8456], ["O", 0.8533, 0.3811, 0.4084], ["Si", 0.6461, 0.8914, 0.8334], ["Si", 0.7107, 0.2722, 0.5464], ["Ca", 0.4939, 0.7665, 0.463], ["Si", 0.1104, 0.6789, 0.5665], ["Ca", 0.4978, 0.7712, 0.7294], ["O", 0.4018, 0.2463, 0.817], ["O", 0.6768, 0.0093, 0.6395], ["O", 0.2748, 0.4537, 0.9559], ["Ca", 0.0401, 0.8023, 0.4732], ["O", 0.1023, 0.5792, 0.7549], ["O", 0.8474, 0.698, 0.7526], ["O", 0.8214, 0.2332, 0.8692], ["O", 0.6497, 0.0769, 0.7196], ["Ca", 0.7899, 0.7966, 0.9076], ["O", 0.4572, 0.4198, 0.6577], ["O", 0.2273, 0.9937, 0.961], ["O", 0.4477, 0.7077, 0.6636], ["O", 0.1482, 0.1491, 0.4317], ["Ca", 0.4722, 0.3096, 0.5975], ["O", 0.9694, 0.7225, 0.5794]]}, "definitions": "The barrier for holes is the channel's valence edge less the insulator's, and that for electrons is the insulator's conduction edge less the channel's. By our own rule, the glass's valence edge passes over one filled level for every 20 anions, which in oxides usually puts it 0.2 to 0.7 eV under the highest, and with nitrogen can put it further. Its conduction edge passes over up to as many empty levels that are spread over fewer than ten atoms.", "run_times": ["r²SCAN and HSE06 on the channel's crystal in our DFT code (8 atoms): 26 s on 16 vCPUs (Intel Xeon).", "melt, quench and vibrations of the glass with PET-MAD, 6 runs (113 atoms): 1,828 to 2,548 s each on 4 vCPUs (AMD EPYC).", "r²SCAN relaxation of the glass in our DFT code, 6 runs (113 atoms): 233 to 663 s each on 16 vCPUs (AMD EPYC, Intel Xeon).", "levels of the glass in our DFT code, once with HSE06 and twice with dielectric-dependent PBE0, 6 runs (113 atoms): 206 to 513 s each on 16 vCPUs (AMD EPYC, Intel Xeon).", "melt and quench of the insulator on the channel with PET-MAD, 10 runs (229 atoms): 479 to 1,027 s each on 16 vCPUs (Intel Xeon).", "r²SCAN relaxation of the stack in our DFT code, 10 runs (229 atoms): 150 to 307 s each on 16 vCPUs (AMD EPYC, Intel Xeon)."]}